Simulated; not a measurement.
{"formula": "AlS", "space_group": "C2/m", "property": "refractive index and optical absorption", "method": {"name": "r²SCAN+rVV10 by independent particles, moved to HSE06's gap, without excitons, local fields, phonons or spin–orbit coupling", "program": "dft", "known_error": "In our tests on 54 crystals with direct gaps over 1.2 eV, it missed the refractive index measured below the gap by 3% on average, while Abbe numbers were about a quarter too high, and absorption near the edge was often only half the measured."}, "notes": ["Local fields would lower the index and the absorption most for light polarised perpendicular to its layers. In our tests on four layered semiconductors, that index less the one within the layers was 0.2 to 0.6 too high, so a large birefringence may be half the real one, and a small one many times too small or of the wrong sign.", "The onsets share the error of HSE06's gap. In our tests on 150 semiconductors to which it gave 1 to 4 eV, HSE06 missed the measured gap by 0.3 eV on average, and was up to about 1 eV too narrow in ionic ones.", "Coordinates of k are in the reciprocal axes of the conventional cell.", "The remaining notes are on the crystal's structure and ground state.", "The gap in r²SCAN+rVV10 is typically 20 to 30% too narrow, by our tests."], "caution": "The crystal's structure or ground state is in some doubt; see the notes after the results.", "structure": {"cell": {"a": 10.007, "b": 3.594, "c": 5.859, "beta": 119.36}, "sites": [["Al", "4i", 0.1423, 0, 0.0602], ["S", "4i", 0.2024, 0, 0.7192]], "relaxed_in": "r²SCAN+rVV10", "starting_structure": "a calculated one from the Alexandria database"}, "values": {"refractive_index_at_long_wavelengths": 2.27, "electronic_permittivity": 5.16, "refractive_index_at_589_nm": 2.38, "refractive_index_at_589_nm_by_polarisation": {"at 41° from c": 2.33, "along b": 2.39, "at 12° from a": 2.42}, "birefringence_at_long_wavelengths": 0.073, "birefringence_at_589_nm": 0.087, "abbe_number": 16, "onset_of_direct_absorption_at_1_per_μm_eV": 3.82, "onset_above_band_gap_eV": 1.21, "onset_of_direct_absorption_at_10_per_μm_eV": 4.02, "direct_absorption_at_589_nm_per_μm": 0, "efficiency_of_an_ideal_solar_cell_0.5_μm_thick_by_direct_absorption_percent": 0.3}, "ground_state": {"method": "r²SCAN+rVV10", "program": "dft", "energy_above_hull_meV_per_atom": 97, "magnetic_order": "none"}, "notes_on_the_results": {"notes": ["Every transition is moved up by 0.44 eV, which makes the least direct gap 3.55 eV, as in HSE06. The band gap in HSE06 is 2.61 eV, and without phonons nothing is absorbed between the two.", "The transition across r²SCAN+rVV10's least direct gap, at a point near k = (0.8, 0, −0.13), is weak: its Kane energy 2|p|²/m is 0.34 eV, as a mean over polarisations. The first transition at that point whose mean Kane energy is 1 eV or more lies 0.75 eV higher.", "Some polarisation reaches 1 per μm at 3.66 eV, and at 3.83 eV all of them do, a spread of 0.17 eV. The first polarisation lies at 46° from a and the last at 21° from a, 67° apart.", "Up to 11 eV, the mean ε₂, smoothed by 0.1 eV, has peaks of 9.3 at 5.8 eV and 9.7 at 7.1 eV.", "Sunlight (AM1.5G) offers 4.9 mA/cm² above the band gap of 2.61 eV, of which a film 500 nm thick on a mirror, with no reflection at its front, absorbs 0.1 by direct transitions. With only the radiative loss of a perfect absorber with that gap, a film's efficiency would be 0.3%. With so indirect a gap a real film also absorbs with a phonon's help, as silicon does, and could be far more efficient.", "The remaining notes are on the crystal's structure and ground state.", "Another structure of this formula, one built by analogy with a form of GaS, in space group P6_3/mmc, lies 58 meV per atom below the crystal."]}, "run_times": {"this_property": ["HSE06 single point with band energies (4 atoms, 108 k-points, bands at 7 k-points): 7 s on 16 vCPUs (Intel Xeon).", "r²SCAN+rVV10 single point with independent-particle optics (4 atoms, 192 k-points, 96-point k-mesh for the optics, 27 bands, k·p interpolation between the k-points): 18 s on 4 vCPUs (Intel Xeon).", "r²SCAN+rVV10 single point with independent-particle optics (4 atoms, 192 k-points, 1 k-point for the optics, 9 empty bands): 11 s on 4 vCPUs (Intel Xeon).", "Together these used 3.8 vCPU-minutes."]}}